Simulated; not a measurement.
{"formula": "Sc8NiCu2", "space_group": "C2/m", "property": "magnetic moments under pressure", "method": {"name": "r²SCAN, from cells of slightly less and more volume with the shape and atoms relaxed, at 0 K", "program": "dft", "known_error": "In our tests of r²SCAN on three strongly magnetic metals, the net moment's fall with pressure was within 12% of the measured one in two of them, but three times too small in YFe₂, and in 29 crystals whose d ln m/d ln V was 1 or more, another meta-GGA found no magnetic order in half, and typically differed by a factor of two in the rest."}, "notes": ["The remaining notes are on the crystal's structure and ground state.", "r²SCAN can give a metal moments that are too large, or that the real one lacks, and can choose the wrong order."], "caution": "The crystal's structure or ground state is in some doubt; see the notes after the results.", "values": {"log_moment_slope_with_log_volume": 1.25, "hydrostatic_bulk_modulus_GPa": 73.6}, "structure": {"cell": {"a": 15.855, "b": 4.723, "c": 6.218, "beta": 108.36}, "sites": [["Sc", "4i", 0.0923, 0, 0.4451], ["Sc", "4i", 0.1669, 0, 0.9733], ["Sc", "4i", 0.3024, 0, 0.6875], ["Sc", "4i", 0.4696, 0, 0.2113], ["Ni", "2a", 0, 0, 0], ["Cu", "4i", 0.3175, 0, 0.2886]], "relaxed_in": "r²SCAN", "starting_structure": "a calculated one from the Alexandria database"}, "ground_state": {"method": "r²SCAN", "program": "dft", "energy_above_hull_meV_per_atom": 19, "magnetic_order": "ferromagnetic", "kind_of_order_is_decided_in_this_method": false}, "notes_on_the_results": {"notes": ["With 2% less and more volume (steps of 0.02 in ln V), and the shape and atoms relaxed, in the same magnetic order, the pressure changes by +1.53 and −1.42 GPa, which is a bulk modulus of 73.6 GPa. Each 1% of volume changes a by 0.37%, b by 0.31% and c by 0.30%, and the angles too.", "The integral of the spin density's size, which is 0.24 μB per atom, changes by −2.52% when squeezed and by +2.47% when stretched, so d ln m/d ln V is 1.25. The net moment changes by −0.024 and +0.022 μB per formula unit.", "The remaining notes are on the crystal's structure and ground state.", "The magnetic order is undecided, since the lowest states are too close to rank with confidence."]}, "run_times": {"this_property": ["r²SCAN relaxation in a fixed cell, 7 runs (11 atoms, 432 k-points, spin-polarised): from 31 s (1 step) to 3.0 min (4 steps) on 16 vCPUs, summing to 11 min."]}}